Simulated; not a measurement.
{"formula": "AgInMo2O8", "space_group": "C2", "property": "relaxed structure and formation energy", "method": {"name": "r²SCAN", "program": "dft", "known_error": "On oxides and halides in our tests, it missed measured formation enthalpies by 0.07 eV per atom and volumes by 1% on average. Its competing phases and elements may have used any of our builds. Put on one zero, their energies agreed within 0.13 meV per atom in nine of ten, but about one magnetic run in fifty ended in another state."}, "notes": ["The hull is built from a list of measured and predicted phases of these elements, in the same method. Most of those were relaxed by a learned potential and then loosely by DFT, which in a few left the potential's cell as it was.", "In our tests the cohesive energies of 22 transition metals missed by 0.4 eV per atom on average, and a compound carries its elements' errors in proportion.", "A label such as Ag1 counts that element's sites, in the structure's order.", "The formation energy is relative to fcc Ag, tetragonal In, bcc Mo and O₂ molecules.", "Our list of phases has no other structure of this formula, so none was compared.", "The relaxed crystal is itself among the listed phases, one from the Materials Project.", "Without a U, r²SCAN can turn an insulating oxide or halide with moments into a metal.", "r²SCAN can give a metal moments that are too large, or that the real one lacks, and can choose the wrong order."], "caution": "Some of these results are doubtful; see the notes after them.", "structure": {"cell": {"a": 7.019, "b": 37.766, "c": 4.967, "beta": 134.32}, "sites": [["Ag", "2a", 0, 0, 0], ["Ag", "2a", 0, 0.1673, 0], ["Ag", "2b", 0, 0.2276, 0.5], ["In", "2a", 0, 0.8213, 0], ["In", "2b", 0, 0.0697, 0.5], ["In", "2b", 0, 0.4247, 0.5], ["Mo", "2a", 0, 0.3458, 0], ["Mo", "2a", 0, 0.4958, 0], ["Mo", "2a", 0, 0.6459, 0], ["Mo", "2b", 0, 0.5882, 0.5], ["Mo", "2b", 0, 0.7534, 0.5], ["Mo", "2b", 0, 0.9028, 0.5], ["O", "4c", 0.1415, 0.4689, 0.3988], ["O", "4c", 0.1509, 0.9307, 0.8898], ["O", "4c", 0.152, 0.3189, 0.39], ["O", "4c", 0.1538, 0.7805, 0.907], ["O", "4c", 0.1911, 0.3908, 0.4027], ["O", "4c", 0.1912, 0.8588, 0.9029], ["O", "4c", 0.1925, 0.629, 0.4891], ["O", "4c", 0.2238, 0.5992, 0.0193], ["O", "4c", 0.2306, 0.6749, 0.0855], ["O", "4c", 0.2323, 0.5579, 0.572], ["O", "4c", 0.238, 0.021, 0.8774], ["O", "4c", 0.2443, 0.7266, 0.5995]], "relaxed_in": "r²SCAN", "before_relaxation": {"source": "a calculated one from the Materials Project", "space_group": "C2", "cell": {"a": 7.124, "b": 37.973, "c": 5.037, "beta": 134.24}, "sites": [["Ag", "2a", 0, 0, 0], ["Ag", "2a", 0, 0.1718, 0], ["Ag", "2b", 0, 0.2401, 0.5], ["In", "2a", 0, 0.8205, 0], ["In", "2b", 0, 0.0746, 0.5], ["In", "2b", 0, 0.4256, 0.5], ["Mo", "2a", 0, 0.3458, 0], ["Mo", "2a", 0, 0.4986, 0], ["Mo", "2a", 0, 0.6524, 0], ["Mo", "2b", 0, 0.5948, 0.5], ["Mo", "2b", 0, 0.7517, 0.5], ["Mo", "2b", 0, 0.9018, 0.5], ["O", "4c", 0.1394, 0.4711, 0.3969], ["O", "4c", 0.1499, 0.9303, 0.8908], ["O", "4c", 0.1519, 0.3178, 0.3892], ["O", "4c", 0.156, 0.7787, 0.9134], ["O", "4c", 0.1853, 0.3906, 0.3969], ["O", "4c", 0.1868, 0.8576, 0.8976], ["O", "4c", 0.1902, 0.636, 0.4928], ["O", "4c", 0.2222, 0.6053, 0.0235], ["O", "4c", 0.2318, 0.682, 0.0906], ["O", "4c", 0.2329, 0.5641, 0.5711], ["O", "4c", 0.2378, 0.0243, 0.8785], ["O", "4c", 0.2463, 0.7253, 0.5991]]}}, "values": {"formation_energy_eV_per_atom": -1.811, "energy_above_hull_meV_per_atom": 20, "cohesive_energy_eV_per_atom": 5.08, "band_gap_eV": 0.0, "states_at_fermi_level_per_eV_per_atom": 0.12, "unenhanced_sommerfeld_coefficient_mJ_per_K2_per_mol_of_atoms": 0.28, "density_g_per_cm3": 5.74, "volume_Å3_per_atom": 13.08, "magnetic_order": "ferromagnetic", "kind_of_order_is_decided_in_this_method": false, "net_moment_μB_per_formula_unit": 0.01, "dimensions_of_bonding": 3, "is_polar": true, "nearest_neighbours_Å": {"Mo–O": 1.74, "In–O": 2.06, "Ag–O": 2.17}, "neighbours": {"Ag1": "6 O (2 at 2.28, 2 at 2.48 and 2 at 2.69 Å) [2 more O at 3.01 Å]", "Ag2": "6 O (2 at 2.23, 2 at 2.35 and 2 at 2.69 Å) [AgO₆ octahedron, uneven bonds, angles 67 to 104°]", "Ag3": "6 O (2 at 2.17, 2 at 2.52 and 2 at 2.93 Å, the nearest two 178° apart) [AgO₆ octahedron, uneven bonds, angles 75 to 96°; 2 more O at 3.47 Å]", "In1, In2 and In3": "6 O at 2.06 to 2.31 Å [InO₆ octahedron, uneven bonds, angles 74 to 115°]", "Mo1, Mo3 and Mo6": "6 O (4 at 1.74 to 1.93 and 2 at 2.19 to 2.32 Å) [MoO₆ octahedron, uneven bonds, angles 70 to 109°]", "Mo2 and Mo5": "4 O at 1.74 to 1.80 Å [MoO₄ tetrahedron, angles 107 to 115°]", "Mo4": "6 O (2 at 1.81, 2 at 1.91 and 2 at 2.07 Å) [MoO₆ octahedron, uneven bonds, angles 75 to 102°]", "O1 and O10": "1 Mo at 1.79 to 1.81 Å, 1 In at 2.17 to 2.19 Å (Mo–O–In 126 to 135°) and 1 Ag at 2.48 to 2.69 Å", "O2 and O3": "1 Mo at 1.74 to 1.76 Å and 1 In at 2.19 to 2.21 Å (Mo–O–In 133 to 138°)", "O4": "1 Mo at 1.80 Å, 1 In at 2.11 Å (Mo–O–In 132°) and 1 Ag at 2.93 Å", "O5, O6 and O8": "2 Mo (1 at 1.91 to 1.93 and 1 at 2.19 to 2.32 Å) and 1 In at 2.06 to 2.22 Å", "O7": "2 Mo at 1.88 and 2.07 Å (113° apart) and 1 Ag at 2.35 Å", "O9 and O12": "1 Mo at 1.74 Å and 2 Ag (1 at 2.17 to 2.23 and 1 at 2.52 to 2.69 Å)", "O11": "1 Mo at 1.76 Å, 1 Ag at 2.28 Å and 1 In at 2.31 Å"}, "shortest_distances_of_other_pairs_Å": {"Mo–Mo": 3.3, "Ag–Ag": 3.37, "Ag–Mo": 3.51, "In–Mo": 3.57, "Ag–In": 3.62}, "lowest_mixture_of_other_formulas": [{"formula": "In2Mo3O12", "space_group": "P2_1/c", "share_of_atoms": 0.708, "formation_energy_eV_per_atom": -2.044, "structure_is_from": "the Materials Project"}, {"formula": "Ag2MoO4", "space_group": "Fd-3m", "share_of_atoms": 0.292, "formation_energy_eV_per_atom": -1.314, "structure_is_from": "the Materials Project"}], "energy_above_that_mixture_meV_per_atom": 20}, "measured": ["Measured on AgIn(MoO4)2 (phase not stated): optical gap 2.25 eV (powder, nanostructure, hydrothermal nanosheets, UV-vis diffuse reflectance)."], "notes_on_the_results": {"notes": ["DFT reaches this structure both by itself and after a learned potential has taken the relaxation's first steps. No distortion of lower symmetry was looked for, except any that an order of spins or orbitals brings, so the crystal may be unstable against one.", "The states at the Fermi level are averaged over about 0.1 eV. Its bands overlap so little that this average may be what gives it most of them, so they and the Sommerfeld coefficient are only rough.", "Its moments are too faint for the states to be ranked, so the kind of order isn't decided.", "The crystal's relaxation moved far from the starting structure.", "Through its 6 O, Ag1 shares edges with 2 In, and corners with 2 In and 6 Mo. Through its 6 O, Ag2 shares edges with 2 Ag, and corners with 8 Mo. Through its 6 O, Ag3 shares edges with 2 Ag, and corners with 2 In and 6 Mo. Through their 6 O, In1 and In3 each share corners with 2 Ag and 8 Mo. Through its 6 O, In2 shares edges with 2 Ag, and corners with 8 Mo. Through its 4 to 6 O, each Mo shares edges with 0 to 2 Mo, and corners with 0 to 6 Ag and 2 to 6 In.", "It has no gap, as the valence and conduction bands overlap, by at least 0.06 eV."]}, "run_times": {"relaxation_and_ground_state": ["The learned potential PET-MAD, first guess at the structure, which DFT may not use (36 atoms): 27 s on 4 vCPUs (AMD EPYC).", "r²SCAN single point, 4 runs: from 25 s (36 atoms, 40 k-points, light settings) to 5.4 min (36 atoms, 192 k-points, spin-polarised) on 16 vCPUs, summing to 8.2 min.", "r²SCAN single point, 11 runs (36 atoms, spin-polarised): from 1.8 min to 5.2 min (both of those: 40 k-points, light settings) on 4 vCPUs, summing to 35 min.", "r²SCAN relaxation, 2 runs (36 atoms, spin-polarised): 1.8 min (30 k-points, 11 steps) and 3.5 min (81 k-points, 8 steps) on 16 vCPUs (AMD EPYC).", "r²SCAN relaxation (36 atoms, 30 k-points, spin-polarised, 11 steps): 10 s on one H100 GPU.", "r²SCAN single point (36 atoms, 40 k-points, spin-polarised, light settings): 4.9 min on 4 vCPUs (Intel Xeon 6975P-C).", "r²SCAN single point with band energies, 5 runs (36 atoms, 192 k-points, spin-polarised): from 7.2 min (bands at 30 k-points) to 14 min (bands at 200 k-points) on 16 vCPUs (Intel Xeon), summing to 49 min.", "Together these used 19 vCPU-hours and 10 s of an H100."]}}